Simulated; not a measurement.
{"formula": "La4In3", "space_group": "R-3", "property": "magnetic ground state among collinear orders", "method": {"name": "r²SCAN", "program": "dft", "known_error": "On metals with no moment on V to Ni or in an f shell in our tests, it told rightly whether a magnet has a net moment or is an antiferromagnet in 4 of 7, gave moments to 7 of 18 that have no magnetic order, and made weak magnets' moments several times too large. Its competing phases and elements may have used any of our builds. Put on one zero, their energies agreed within 0.13 meV per atom in nine of ten, but about one magnetic run in fifty ended in another state."}, "notes": ["The moments are spins alone, and a site's is that within a sphere whose radius is about 0.4 of its atom's shortest bond.", "A label such as La1 counts that element's sites, in the structure's order."], "caution": "Some of these results are doubtful; see the notes after them.", "structure": {"cell": {"a": 14.848, "c": 6.917}, "sites": [["La", "3a", 0, 0, 0], ["La", "3b", 0, 0, 0.5], ["La", "18f", 0.0639, 0.2579, 0.2157], ["In", "18f", 0.0601, 0.2334, 0.7287]], "relaxed_in": "r²SCAN", "starting_structure": "a calculated one from the Alexandria database"}, "values": {"magnetic_order": "antiferromagnetic", "kind_of_order_is_decided_in_this_method": true, "net_moment_μB_per_formula_unit": 0.0, "site_moments_μB": {"La1": [0.32, -0.32], "La3": [0.05, -0.05]}, "list_of_orders": [{"order": "the ground state's order (spins opposed in all of the La1–La1 pairs at 6.92 Å)", "energy_meV_per_magnetic_atom": -17.3}, {"order": "spins opposed in none of the La1–La1 pairs at 6.92 Å and 2/3 of the La1–La2 pairs at 8.65 Å (0.3 μB on La)", "energy_meV_per_magnetic_atom": -16.1}, {"order": "parallel spins (0.1 μB on La)", "energy_meV_per_magnetic_atom": 0}]}, "ground_state": {"method": "r²SCAN", "program": "dft", "energy_above_hull_meV_per_atom": 38}, "notes_on_the_results": {"notes": ["By their coarse meshes of k-points, the list's energies can be several meV off.", "Spins are opposed in all of the La1–La1 pairs at 6.92 Å and in all at 8.88 Å. The spins form alternating (001) layers, 2.3 Å apart. Only some starts reach its moments, and DFT often gives such a metal moments that the real one lacks, so this one's may not be real.", "This is the lowest state found from five collinear starts. The list's distances and energies, per magnetic atom, are from rougher runs with fewer k-points, on the structure relaxed from parallel spins. With the full k-points, and relaxed only where that promised a gain, this state lies 12.8 meV per magnetic atom below parallel spins. Relaxing this order promised next to no gain, so its structure is the one to which the parallel start relaxed. The list leaves out further states, from −5.1 up. The atoms that count as magnetic here are 1/8 of the La."]}}